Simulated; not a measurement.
{"material": "amorphous SiO₂/largely crystalline HfO₂ with an oxide layer of 75% Eu and 25% U", "family": "dipole layers between amorphous silica and largely crystalline hafnia", "design": {"dopant": "Eu", "codopant": "U", "share": 25}, "added_cations_1e14_per_cm2": {"Eu": 5.44, "U": 1.81}, "method": "Learned potentials made this structure. NEP89 quenched the two films, and PET-MAD relaxed them, and then, with every mass set to 25 u, melted the middle of the stack at 5000 K, held it at 3200 K for 4.5 ps, cooled it to 1400 K in 9 ps and then to 100 K, and relaxed it. r²SCAN in VASP at 420 eV (PAW, Γ point, dipole correction) then relaxed it for up to 12 steps, towards 0.12 eV/Å. Atoms tagged 0 stayed where the potentials put them, and those tagged 2 moved as one body. A threshold shift is the vacuum step of a blank, which is the same stack with a layer of HfO₂, less this stack's. The learned potential is poor for open 4f shells, so it melted Y in place of Eu, and only the DFT relaxation tells the two apart. There Eu is trivalent, with its 4f electrons held in the core, so their levels are left out of the gap. Our DFT code has no PAW file of Eu, Gd or Yb with 4f in the core, so VASP calculated these cells. The undoped ones are our DFT code's.", "check_against_measurements": "This method missed its check: for six elements, differences between mean shifts were 0.32 V off, where 0.25 was allowed and predicting no change gives 0.44. That supports a large change's direction, and not its size. The other quantities are unchecked. No measured shift was compared for Eu. No measured shift was compared for U.", "limits": "There is no silicon channel, gate metal or fixed charge, and the layer was put at the interface by hand. The potentials have no explicit long-range electrostatics. PET-MAD's energies favour large dipoles more than r²SCAN's do, so it probably exaggerates differences between layers. The slab's free faces can set its gap. The melt's height is fixed by an assumed volume for each oxide, which the added thickness mostly repeats.", "note": "This is one small glass. Its step scatters from glass to glass by 0.6 to 1.2 V, depending on the layer, so only the mean of many is a prediction. A state's shares are of its weight inside VASP's PAW spheres, and another division would give other shares.", "zero_of_the_shifts": "The blank only adds HfO₂ to HfO₂, which should shift nothing, yet its vacuum step lies 0.26 ± 0.05 V from that of the stack with no layer, for an unknown cause. So the zero of these shifts is unsure by about that much, and those from the blank were mostly more negative than the measured ones.", "threshold_shift_of_all_cells_V": {"mean": -0.337, "standard_error": 0.071, "cells": 123, "mean_from_the_stack_with_no_layer": -0.099}, "r2SCAN": {"vacuum_step_hafnia_less_silica_eV": -2.232, "slab_gap_eV": 1.912, "highest_filled_state_shares": {"O": 0.94, "Si": 0.01, "Hf": 0.0, "Eu": 0.03, "U": 0.02}, "lowest_empty_state_shares": {"O": 0.03, "Si": 0.0, "Hf": 0.0, "Eu": 0.01, "U": 0.96}, "threshold_shift_V": 0.881, "largest_force_left_eV_per_angstrom": 0.497, "dopants": {"Eu": {"effective_coordination_number": 4.94, "oxygen_bond_angstrom": 2.302, "share_of_its_oxygens_on_Si": 0.45, "share_of_its_oxygens_on_Hf": 0.36}, "U": {"effective_coordination_number": 4.64, "oxygen_bond_angstrom": 2.034, "share_of_its_oxygens_on_Si": 0.31, "share_of_its_oxygens_on_Hf": 0.31}}, "Si_O_Si_bridges": 42, "oxygens_on_one_Si": 12, "O_O_bonds": 0}, "structure_from_the_learned_potentials": {"cell_angstrom": [10.5, 10.5, 29.0], "elements": "O O O O Si O O Si O Si O Si O O O O O Si Si O O Si Si Si O Si O O O Si O O O Si Si O O O Si O Si O O Si O Si O O Si O O O O O Si O O O O O O Si O Si Si O O O Si O O Si O O Hf O O O O O Hf O Hf Hf O O O Hf Hf O Hf Hf O O Hf Hf O O O O O O O O O Hf O O Hf Hf O O O O O O O Hf O O O Hf Hf Hf O Hf Hf O O O Hf O O O Hf O O O Hf O Hf O Hf O Eu U Eu O O O Eu O O O O U O O Eu O O O O O Eu O Eu", "tags": "11101010110011101010101001111111010100000111000000000001100111001111000111221212221211212222211111112212122121221211212111211122221221122111212211111111111111111111111", "positions_angstrom": [[0.707, 10.1, 12.075], [7.761, 8.248, 9.571], [9.688, 2.645, 12.071], [5.884, 2.443, 5.331], [3.224, 1.502, 11.219], [0.564, 1.267, 5.246], [8.059, 8.283, 12.235], [8.22, 1.629, 8.131], [8.964, 6.105, 9.119], [2.988, 5.963, 10.07], [4.979, 0.571, 7.096], [3.121, 4.092, 7.514], [4.743, 1.615, 11.916], [0.5, 9.151, 9.561], [8.285, 5.183, 14.968], [8.508, 2.124, 5.091], [9.787, 7.228, 14.261], [9.2, 8.319, 5.708], [1.634, 8.324, 8.822], [8.0, 7.351, 5.102], [5.611, 1.055, 9.582], [5.835, 0.018, 8.349], [7.884, 9.171, 10.899], [1.862, 1.843, 8.608], [3.276, 1.653, 5.462], [4.328, 8.013, 8.799], [8.587, 2.022, 9.608], [3.266, 4.833, 8.944], [2.466, 8.356, 13.384], [0.177, 10.395, 10.546], [9.474, 5.888, 11.931], [1.746, 6.868, 9.52], [7.012, 6.582, 7.379], [9.328, 5.233, 10.422], [3.934, 6.487, 6.001], [3.089, 9.024, 9.006], [9.583, 1.3, 7.328], [5.411, 6.386, 5.306], [4.66, 1.943, 6.281], [0.157, 7.94, 5.059], [6.974, 6.236, 5.778], [3.045, 10.391, 11.437], [3.105, 1.989, 9.673], [8.456, 2.725, 11.072], [1.915, 0.639, 7.516], [9.534, 1.0, 5.724], [1.792, 3.168, 7.646], [2.84, 7.321, 5.141], [8.152, 7.243, 8.339], [7.395, 0.229, 7.943], [2.162, 9.77, 5.256], [4.149, 7.168, 7.442], [7.429, 4.682, 5.46], [3.195, 5.057, 6.226], [1.643, 8.293, 5.638], [2.473, 2.472, 12.277], [4.331, 6.952, 10.028], [9.048, 9.944, 5.457], [7.467, 2.858, 7.373], [6.511, 9.972, 11.293], [2.771, 5.454, 11.589], [6.066, 1.018, 11.141], [4.41, 3.12, 7.37], [1.981, 0.748, 5.871], [5.88, 1.751, 16.247], [0.764, 1.237, 9.765], [5.588, 8.975, 8.618], [2.609, 0.296, 14.018], [7.337, 3.072, 5.765], [9.196, 7.953, 7.311], [1.437, 8.235, 7.235], [2.191, 9.85, 12.749], [9.065, 10.258, 10.722], [2.253, 6.166, 18.313], [2.213, 0.525, 23.513], [0.46, 6.924, 23.937], [5.67, 3.006, 18.665], [2.216, 9.772, 21.929], [7.464, 8.607, 20.214], [5.714, 9.779, 21.926], [9.212, 0.526, 23.511], [5.713, 7.252, 22.126], [9.19, 10.021, 19.801], [5.713, 0.529, 23.51], [4.134, 0.617, 19.683], [3.832, 7.66, 16.004], [5.713, 2.002, 22.12], [7.615, 2.191, 18.473], [7.464, 8.366, 22.409], [7.464, 4.483, 23.882], [5.713, 5.778, 23.514], [0.465, 3.111, 22.411], [3.964, 4.482, 23.886], [0.446, 3.398, 20.302], [7.618, 7.382, 18.273], [0.429, 2.081, 18.756], [9.286, 0.937, 18.282], [5.7, 8.566, 18.258], [3.798, 10.164, 16.438], [7.589, 3.398, 20.228], [0.463, 4.481, 23.882], [9.214, 7.247, 22.116], [0.521, 8.655, 20.212], [7.466, 6.926, 23.936], [7.426, 5.881, 19.694], [7.464, 3.116, 22.408], [2.213, 7.244, 22.123], [2.055, 3.453, 18.274], [3.962, 8.364, 22.413], [9.21, 4.807, 19.747], [7.464, 9.733, 23.884], [0.462, 9.731, 23.88], [9.312, 3.437, 18.248], [2.213, 1.994, 22.122], [3.796, 3.387, 20.238], [3.976, 8.595, 20.246], [3.961, 6.924, 23.941], [5.698, 4.679, 19.768], [9.214, 1.997, 22.122], [9.358, 6.119, 17.962], [5.447, 5.807, 17.938], [2.187, 4.797, 19.835], [3.963, 3.115, 22.411], [3.968, 7.23, 18.564], [6.211, 6.418, 13.701], [2.24, 10.026, 19.804], [2.213, 5.775, 23.515], [5.713, 4.53, 21.928], [3.962, 1.674, 23.937], [3.964, 9.733, 23.886], [3.714, 2.232, 18.458], [7.462, 1.676, 23.935], [9.211, 9.775, 21.926], [9.222, 8.633, 18.32], [5.765, 9.908, 19.834], [9.214, 4.524, 21.925], [0.463, 1.672, 23.94], [4.032, 5.9, 20.083], [0.507, 7.391, 18.526], [2.297, 8.684, 18.278], [9.213, 5.777, 23.509], [2.072, 0.948, 18.307], [0.464, 8.361, 22.408], [2.215, 4.523, 21.93], [6.122, 5.113, 15.768], [8.126, 6.702, 13.536], [10.378, 5.67, 15.689], [0.826, 10.151, 16.043], [0.86, 7.422, 16.468], [7.161, 2.005, 11.732], [3.891, 2.158, 14.125], [7.364, 0.662, 19.887], [7.095, 7.45, 16.308], [4.435, 4.413, 14.532], [0.221, 4.484, 10.192], [2.256, 9.056, 15.895], [8.032, 4.246, 10.668], [0.449, 0.649, 20.186], [0.839, 4.013, 12.163], [0.414, 5.93, 20.017], [6.968, 2.955, 16.436], [5.738, 0.955, 14.852], [6.358, 0.651, 17.391], [4.345, 2.338, 16.492], [3.186, 6.09, 13.659], [1.358, 5.07, 14.2], [5.704, 9.236, 16.098]]}, "structure_after_r2SCAN": {"cell_angstrom": [10.5, 10.5, 29.0], "elements": "O O O O Si O O Si O Si O Si O O O O O Si Si O O Si Si Si O Si O O O Si O O O Si Si O O O Si O Si O O Si O Si O O Si O O O O O Si O O O O O O Si O Si Si O O O Si O O Si O O Hf O O O O O Hf O Hf Hf O O O Hf Hf O Hf Hf O O Hf Hf O O O O O O O O O Hf O O Hf Hf O O O O O O O Hf O O O Hf Hf Hf O Hf Hf O O O Hf O O O Hf O O O Hf O Hf O Hf O Eu U Eu O O O Eu O O O O U O O Eu O O O O O Eu O Eu", "tags": "11101010110011101010101001111111010100000111000000000001100111001111000111221212221211212222211111112212122121221211212111211122221221122111212211111111111111111111111", "positions_angstrom": [[0.704, 10.037, 11.988], [7.792, 8.164, 9.652], [9.711, 2.583, 12.064], [5.884, 2.443, 5.331], [3.289, 1.385, 11.1], [0.564, 1.267, 5.246], [8.175, 8.365, 12.361], [8.22, 1.629, 8.131], [8.944, 6.029, 9.016], [3.029, 5.984, 10.041], [4.979, 0.571, 7.096], [3.121, 4.092, 7.514], [4.775, 1.479, 11.868], [0.499, 9.184, 9.489], [8.591, 4.891, 14.64], [8.508, 2.124, 5.091], [10.183, 6.916, 14.12], [9.2, 8.319, 5.708], [1.657, 8.341, 8.804], [8.0, 7.351, 5.102], [5.653, 1.037, 9.598], [5.835, 0.018, 8.349], [7.934, 9.128, 10.948], [1.862, 1.843, 8.608], [3.276, 1.653, 5.462], [4.356, 8.02, 8.781], [8.57, 2.025, 9.614], [3.275, 4.844, 8.931], [2.564, 8.272, 13.192], [0.157, 10.401, 10.483], [9.485, 5.985, 11.765], [1.77, 6.902, 9.55], [7.012, 6.582, 7.379], [9.318, 5.196, 10.325], [3.934, 6.487, 6.001], [3.117, 9.036, 8.972], [9.583, 1.3, 7.328], [5.411, 6.386, 5.306], [4.66, 1.943, 6.281], [0.157, 7.94, 5.059], [6.974, 6.236, 5.778], [3.071, 10.287, 11.299], [3.164, 1.937, 9.594], [8.468, 2.706, 11.086], [1.915, 0.639, 7.516], [9.534, 1.0, 5.724], [1.792, 3.168, 7.646], [2.84, 7.321, 5.141], [8.152, 7.243, 8.339], [7.395, 0.229, 7.943], [2.162, 9.77, 5.256], [4.149, 7.168, 7.442], [7.429, 4.682, 5.46], [3.195, 5.057, 6.226], [1.643, 8.293, 5.638], [2.518, 2.313, 12.165], [4.364, 6.972, 10.022], [9.048, 9.944, 5.457], [7.467, 2.858, 7.373], [6.534, 9.901, 11.311], [2.836, 5.407, 11.531], [6.14, 0.952, 11.14], [4.41, 3.12, 7.37], [1.981, 0.748, 5.871], [6.398, 1.256, 15.804], [0.771, 1.273, 9.777], [5.627, 8.97, 8.632], [2.548, 0.175, 13.884], [7.337, 3.072, 5.765], [9.196, 7.953, 7.311], [1.437, 8.235, 7.235], [2.194, 9.746, 12.581], [9.051, 10.262, 10.675], [2.747, 5.981, 17.789], [2.754, 0.351, 22.916], [1.002, 6.749, 23.34], [6.236, 2.985, 18.039], [2.758, 9.598, 21.332], [7.955, 8.452, 19.614], [6.255, 9.605, 21.328], [9.753, 0.352, 22.914], [6.255, 7.078, 21.529], [9.726, 9.874, 19.245], [6.254, 0.355, 22.912], [4.66, 0.46, 19.222], [4.2, 7.343, 15.61], [6.254, 1.828, 21.522], [8.144, 1.985, 17.949], [8.005, 8.192, 21.812], [8.005, 4.309, 23.285], [6.254, 5.604, 22.917], [1.006, 2.937, 21.814], [4.506, 4.308, 23.288], [0.979, 3.194, 19.702], [8.137, 7.257, 17.777], [0.989, 1.886, 18.16], [9.806, 0.798, 17.761], [6.2, 8.319, 17.644], [4.218, 9.891, 15.862], [8.16, 3.21, 19.647], [1.004, 4.307, 23.285], [9.755, 7.073, 21.519], [1.06, 8.492, 19.689], [8.008, 6.752, 23.339], [7.945, 5.713, 19.177], [8.005, 2.941, 21.811], [2.754, 7.07, 21.526], [2.65, 3.259, 17.716], [4.503, 8.19, 21.816], [9.739, 4.611, 19.197], [8.005, 9.559, 23.287], [1.003, 9.557, 23.282], [9.881, 3.308, 17.61], [2.754, 1.82, 21.524], [4.364, 3.216, 19.689], [4.522, 8.434, 19.641], [4.502, 6.75, 23.344], [6.233, 4.579, 19.219], [9.756, 1.823, 21.524], [9.846, 5.969, 17.571], [5.996, 5.675, 17.383], [2.723, 4.616, 19.261], [4.504, 2.941, 21.814], [4.464, 7.063, 17.955], [6.418, 6.492, 13.783], [2.792, 9.864, 19.26], [2.754, 5.601, 22.917], [6.254, 4.356, 21.33], [4.504, 1.5, 23.34], [4.506, 9.558, 23.289], [4.306, 2.046, 18.006], [8.003, 1.502, 23.337], [9.752, 9.601, 21.329], [9.768, 8.461, 17.835], [6.306, 9.747, 19.15], [9.755, 4.35, 21.328], [1.004, 1.498, 23.343], [4.552, 5.724, 19.49], [1.014, 7.209, 18.065], [2.782, 8.498, 17.787], [9.754, 5.603, 22.911], [2.669, 0.783, 17.767], [1.005, 8.187, 21.811], [2.757, 4.349, 21.332], [6.462, 4.53, 15.433], [8.406, 6.668, 13.532], [10.676, 5.226, 15.533], [1.023, 9.892, 15.975], [1.326, 7.187, 16.028], [7.184, 1.968, 11.763], [3.986, 1.959, 13.976], [7.922, 0.492, 19.384], [7.904, 7.405, 15.783], [4.721, 4.124, 14.178], [0.18, 4.403, 10.077], [2.524, 8.933, 15.535], [8.039, 4.234, 10.73], [1.003, 0.471, 19.588], [0.954, 3.898, 12.028], [0.954, 5.72, 19.503], [7.572, 2.394, 15.891], [6.187, 0.417, 14.463], [6.712, 0.372, 17.165], [4.962, 2.082, 16.052], [3.468, 5.906, 13.629], [1.733, 4.65, 14.119], [6.06, 8.689, 15.292]]}, "run_times": ["melt and quench of 2 cells with the learned potential PET-MAD, 64 runs (167 atoms): 3,577 to 6,317 s each on 4 vCPUs (AMD EPYC, Intel Xeon).", "r²SCAN relaxation in VASP, 128 runs (167 atoms): 1,064 to 16,756 s each on 16 vCPUs (AMD EPYC, Intel Xeon).", "HSE06 single point in VASP, 4 runs (167 atoms): 1,799 to 2,546 s each on 16 vCPUs (AMD EPYC)."]}